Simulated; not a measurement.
{"formula": "YVO3", "space_group": "Pnma", "property": "core-level binding energy in X-ray photoemission", "of": {"line": "Y 3d5/2"}, "method": {"name": "HSE06 without the valence electrons' spin–orbit coupling, with a core electron taken out of one atom in a supercell of 80 atoms, and the valence electrons relaxed (ΔSCF)", "program": "dft", "known_error": "In our tests without moments, this calculation in HSE06 put 15 measured lines of elements past Ti too low by 0.4 to 2.8 eV, so only differences between one element's crystals should be set against measurements."}, "notes": ["The spins were started in the crystal's ferromagnetic order, but without its U.", "Counted from the valence band's top, an energy tells as much of that top as of the atom's charge, and a spectrum that is counted from the Fermi level would lie higher.", "The energies are the calculation's own, with no measured line to set their scale. In the supercell, the DFT code's search for a lower state of the electrons was off. Satellites, vibrations and surfaces are left out.", "The remaining notes are on the crystal's structure and ground state.", "In our tests on oxides, the gap in r²SCAN with a U missed measured ones by 0.5 eV on average, and was about as often too wide as too narrow.", "r²SCAN+U can choose the wrong magnetic order, or give one to a crystal that really has none."], "values": {"binding_energy_from_the_valence_band_top_eV": 155.31, "counted_from": "the valence band's top"}, "structure": {"cell": {"a": 5.683, "b": 7.534, "c": 5.273}, "sites": [["Y", "4c", 0.0711, 0.25, 0.4808], ["V", "4a", 0, 0, 0], ["O", "4c", 0.4559, 0.25, 0.6141], ["O", "8d", 0.189, 0.5567, 0.695]], "relaxed_in": "r²SCAN+U (U = 1 eV on V)", "starting_structure": "a measured one from the Crystallography Open Database"}, "ground_state": {"method": "r²SCAN+U", "program": "dft", "energy_above_hull_meV_per_atom": 0, "magnetic_order": "ferromagnetic"}, "notes_on_the_results": {"notes": ["The same calculation in plain r²SCAN gives 157.77 eV. Part of that difference is the core's own, and alike in all of the element's crystals.", "The hole leaves the supercell charged. The DFT code adds 0.36 eV for its periodic images, with the electrons' permittivity of 5.7 to 6.3 that it gives in PBEsol+U."]}, "run_times": {"this_property": ["HSE06 single point (20 atoms, 32 k-points, spin-polarised): 4.0 min on 16 vCPUs (AMD EPYC).", "PBEsol+U DFPT permittivity and Born charges with their ground state (20 atoms, 144 k-points, 576-point k-mesh for the field's response in a reduced basis, spin-polarised): 5.5 min on 16 vCPUs (AMD EPYC).", "pydefect, image-charge correction: 1 s on 4 vCPUs (Intel Xeon).", "HSE06 ΔSCF core-level binding energy from a ground state and a core-hole run (80 atoms, 2×2×2 k-mesh, spin-polarised): 2.8 h on 32 vCPUs (AMD EPYC).", "r²SCAN+U single point (20 atoms, 32 k-points, spin-polarised): 15 s on 4 vCPUs (AMD EPYC).", "r²SCAN single point (20 atoms, 32 k-points, spin-polarised): 26 s on 4 vCPUs (AMD EPYC).", "r²SCAN ΔSCF core-level binding energy from a ground state and a core-hole run (80 atoms, 2×2×2 k-mesh, spin-polarised): 2.7 min on 16 vCPUs (AMD EPYC).", "Together these used 94 vCPU-hours."]}}